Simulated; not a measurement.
{"formula": "MnPdAu2", "space_group": "P4/mmm", "property": "Mössbauer parameters", "of": {"nucleus": "197Au"}, "method": {"name": "r²SCAN", "program": "dft", "known_error": "Those of linear gold(I) were 11 to 38% too small, and those of square-planar gold(III) up to 1.9 mm/s off, most of all where the measured one is near zero. These runs use the DFT code's usual PAW data, as the ground state did."}, "notes": ["The hyperfine field rests on the calculated magnetic order, leaves out its orbital and dipolar parts, which can be as large, and isn't given as a value. It has hardly been tested at this nucleus, and may be several times off.", "Spin–orbit coupling is left out, which can move the gradients at and beside Au. In our tests it moved some heavy elements' by next to nothing, and Bi's in Bi₂Se₃ by over half.", "The gradients are those of the magnetic state, whose order, uneven filling of the orbitals or slight distortion can give a site a gradient or an asymmetry that the structure's symmetry forbids.", "The remaining notes are on the crystal's structure and ground state.", "r²SCAN can give a metal moments that are too large, or that the real one lacks, and can choose the wrong order."], "values": {"sites": {"Au": {"isomer_shift_mm_per_s": null, "quadrupole_splitting_mm_per_s": -1.21, "Vzz_1e21_V_per_m2": -11.4, "asymmetry": 0, "Vzz_axis": "along c (towards a neighbouring Au)", "contact_hyperfine_field_T": null}}}, "structure": {"cell": {"a": 3.409, "c": 5.63}, "sites": [["Mn", "1a", 0, 0, 0], ["Pd", "1b", 0, 0, 0.5], ["Au", "2h", 0.5, 0.5, 0.2463]], "relaxed_in": "r²SCAN", "starting_structure": "a calculated one from the Alexandria database"}, "ground_state": {"method": "r²SCAN", "program": "dft", "energy_above_hull_meV_per_atom": 51, "magnetic_order": "ferromagnetic"}, "notes_on_the_results": {"notes": ["The parameters are for atoms at rest. Velocities are for the γ ray of 77.3 keV. The splitting has the sign of eQVzz, for the ground level's tabulated quadrupole moment Q of +547 mb (Stone, IAEA, INDC(NDS)-0833, 2021).", "At Au the isomer shift comes out as +2.25 mm/s.", "At Au the calculation gives a contact hyperfine field of −132.0 T, counted as positive along the crystal's net spin moment.", "By Löwdin's projections in the DFT code, Au's d orbitals hold 9.72 electrons, and dxy + dx²−y² − (dxz + dyz)/2 − dz² is +0.03, with z along the axis of Vzz. These counts move charge from anions to cations, so they compare only between sites with like neighbours, and to about 0.03 electron. A positive imbalance makes Vzz more positive, but uneven p orbitals, which aren't counted, often outweigh it.", "The isomer shift is against a source in Pt, from the density at the nucleus by a straight line that is fitted to the measured shifts of 12 sites. It misses those by nearly a fifth of their range, so the shift isn't given as a value.", "The remaining notes are on the crystal's structure and ground state.", "The crystal lies 51 meV per atom above another structure of this formula, one from OQMD in space group I-4m2."]}, "run_times": {"this_property": ["r²SCAN single point with electric field gradients (4 atoms, 14,812 k-points, spin-polarised): 59 s on 16 vCPUs (Intel Xeon).", "r²SCAN single point with electric field gradients on a coarser k-mesh as a check (4 atoms, 5,780 k-points, spin-polarised): 54 s on 4 vCPUs (Intel Xeon).", "r²SCAN single point (4 atoms, 3,136 k-points, spin-polarised): 3.0 min on 4 vCPUs (Intel Xeon).", "Together these used 31 vCPU-minutes."]}}